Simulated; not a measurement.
{"formula": "YHfN2", "space_group": "R-3m", "property": "relaxed structure and formation energy", "method": {"name": "r²SCAN", "program": "dft", "known_error": "On compounds other than oxides and halides in our tests, it missed measured formation enthalpies by 0.06 eV per atom and volumes by 1.6% on average."}, "notes": ["A learned potential took the relaxation's first steps, and DFT finished it. No distortion of lower symmetry was looked for, except any that an order of spins or orbitals brings, so the crystal may be unstable against one.", "The values with spin–orbit coupling rest on a further run, with no atom moved. All the others leave it out.", "The hull is built from a list of measured and predicted phases of these elements, in the same method. Most of those were relaxed by a learned potential and then loosely by DFT, which in a few left the potential's cell as it was.", "In our tests the cohesive energies of 22 transition metals missed by 0.4 eV per atom on average, and a compound carries its elements' errors in proportion.", "The states at the Fermi level are averaged over about 0.1 eV.", "The formation energy is relative to hcp Y (ferromagnetic in r²SCAN, unlike the real metal; the moments lower it by about 40 meV per atom), hcp Hf and N₂ molecules.", "Our list of phases has no other structure of this formula, so none was compared."], "values": {"formation_energy_eV_per_atom": -1.979, "energy_above_hull_meV_per_atom": 0, "cohesive_energy_eV_per_atom": 6.99, "band_gap_eV": 0.0, "states_at_fermi_level_per_eV_per_atom": 0.21, "unenhanced_sommerfeld_coefficient_mJ_per_K2_per_mol_of_atoms": 0.5, "density_g_per_cm3": 9.52, "volume_Å3_per_atom": 12.88, "magnetic_order": "none", "formation_energy_with_spin_orbit_eV_per_atom": -1.976, "band_gap_with_spin_orbit_eV": 0.0, "states_at_fermi_level_with_spin_orbit_per_eV_per_atom": 0.21, "dimensions_of_bonding": 3, "is_polar": false, "nearest_neighbours_Å": {"Hf–N": 2.27, "Y–N": 2.43}, "neighbours": {"Y": "6 N at 2.43 Å, 6 Y at 3.30 Å and 6 Hf at 3.33 Å [YN₆ octahedron, angles 86 to 94°]", "Hf": "6 N at 2.27 Å, 6 Hf at 3.30 Å and 6 Y at 3.33 Å [HfN₆ octahedron, angles 87 to 93°]", "N": "3 Hf at 2.27 Å and 3 Y at 2.43 Å"}, "lowest_mixture_of_other_formulas": [{"formula": "Y5Hf3N8", "space_group": "R-3m", "share_of_atoms": 0.8, "formation_energy_eV_per_atom": -1.973, "structure_is_from": "Alexandria"}, {"formula": "HfN", "space_group": "P6_3/mmc", "share_of_atoms": 0.2, "formation_energy_eV_per_atom": -1.918, "structure_is_from": "OQMD"}], "energy_above_that_mixture_meV_per_atom": -17}, "structure": {"cell": {"a": 3.297, "c": 16.414}, "sites": [["Y", "3a", 0, 0, 0], ["Hf", "3b", 0, 0, 0.5], ["N", "6c", 0, 0, 0.2418]], "relaxed_in": "r²SCAN", "before_relaxation": {"source": "a calculated one from the Alexandria database", "space_group": "R-3m", "cell": {"a": 3.309, "c": 16.491}, "sites": [["Y", "3a", 0, 0, 0], ["Hf", "3b", 0, 0, 0.5], ["N", "6c", 0, 0, 0.2413]]}}, "notes_on_the_results": {"notes": ["The HfN in the mixture lies 39 meV per atom below a measured form, which is in space group Fm-3m (COD 1539063).", "The relaxed crystal is itself among the listed phases, one from Alexandria.", "No lower state came from starting with parallel spins."]}, "run_times": {"relaxation_and_ground_state": ["The learned potential PET-MAD, first guess at the structure, which DFT may not use (4 atoms): 8 s on 4 vCPUs (Intel Xeon).", "r²SCAN single point, 4 runs (4 atoms): from 4 s (784 k-points, light settings) to 11 s (784 k-points, spin-polarised, light settings) on 4 vCPUs (AMD EPYC), summing to 27 s.", "r²SCAN relaxation (4 atoms, 864 k-points, 7 steps): 22 s on 4 vCPUs (AMD EPYC).", "r²SCAN relaxation (4 atoms, 4,000 k-points, 6 steps): 23 s on 16 vCPUs (AMD EPYC).", "r²SCAN single point with band energies (4 atoms, 864 k-points, bands at 396 k-points): 10 s on 4 vCPUs (AMD EPYC).", "r²SCAN single point with density of states (4 atoms, 2,916 k-points): 10 s on 4 vCPUs (AMD EPYC).", "r²SCAN+SOC single point with density of states (4 atoms, 2,916 k-points): 23 s on 16 vCPUs (AMD EPYC).", "Together these used 17 vCPU-minutes."]}}